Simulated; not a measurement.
{"formula": "Cu2BeSiSe4", "space_group": "I-42m", "property": "surface energy and band edges", "of": {"face": "(1 0 2)", "termination": "Cu2BeSiSe4, with Cu2BeSiSe4 at 1.92 Å beneath it as cut"}, "method": {"name": "r²SCAN on a slab, with HSE06 for the band edges that are marked so", "program": "dft", "known_error": "In our tests on ten faces, ionisation energies were on average 0.4 eV off in HSE06 and 0.8 in r²SCAN, and up to 1.1 and 1.7 too low (MgO), and seven faces' affinities 0.3 and 0.4 eV off on average, and up to 0.9 and 1.2; the surface energy is untested."}, "notes": ["The band edges are the crystal's own, and leave out the face's states in the gap.", "The cut breaks 4.9 Cu–Se (2.38 Å), 2.4 Be–Se (2.28 Å) and 2.4 Si–Se (2.32 Å) bonds per nm², for the two new faces together.", "The slab is bare and stoichiometric. A learned potential (PET-OMat) chose its cut and starting positions, from which r²SCAN relaxed it, with its middle held. A reconstruction may have been missed.", "The remaining notes are on the crystal's structure and ground state.", "Another structure of this formula, one from our own calculations in space group I-4, lies 34 meV per atom below the crystal.", "r²SCAN puts Cu's and Ag's filled d levels too high, so such a compound's gap is typically 0.6 to 1.1 eV too narrow, and can close."], "caution": "Some of these results are doubtful; see the notes after them.", "structure": {"cell": {"a": 5.312, "c": 11.176}, "sites": [["Cu", "4d", 0, 0.5, 0.25], ["Be", "2a", 0, 0, 0], ["Si", "2b", 0, 0, 0.5], ["Se", "8i", 0.247, 0.247, 0.1187]], "relaxed_in": "r²SCAN", "starting_structure": "a calculated one, made by putting other elements into a structure from the Materials Project or the Crystallography Open Database and relaxing it with the learned potential PET-OMat", "slab": {"atoms": 72, "thickness_A": 17.3, "surface_cell": {"a": 5.31, "b": 15.42, "gamma": 90.0}}}, "values": {"surface_energy_J_per_m2": 0.44, "ionisation_energy_eV": 5.12, "electron_affinity_eV": 4.12, "ionisation_energy_hse06_eV": 5.66, "electron_affinity_hse06_eV": 3.95, "gap_at_face_eV": 0.18, "empty_surface_states_below_conduction_bottom_eV": 0.82, "tensile_surface_stress_averaged_over_directions_N_per_m": 0.8, "outer_atoms_move_out_from_slab_middle_A": {"Se": {"least": -0.04, "greatest": 0.37}, "Cu": -0.52, "Be": -0.52, "Si": -0.85}}, "ground_state": {"method": "r²SCAN", "program": "dft", "energy_above_hull_meV_per_atom": 37, "magnetic_order": "none"}, "notes_on_the_results": {"notes": ["Relaxing forms new Cu–Si bonds of 2.56 Å.", "It moves Si atoms by up to 1.0 Å, so the values are of a face that has rearranged, and may no longer end as it was cut."]}, "run_times": {"this_property": ["The learned potential PET-OMat, first guess at the structure, which DFT may not use (8 atoms): 10 s on 4 vCPUs (AMD EPYC).", "The learned potential PET-OMat, screening and relaxations of candidate slabs, 3 runs (at most 128 atoms): from 45 s (1 face) to 3.9 min (13 faces) on 16 vCPUs, summing to 5.7 min.", "r²SCAN relaxation in a fixed cell, 7 runs (cell with vacuum): from 20 s (32 atoms, 16 k-points, 2 steps) to 1.9 min (80 atoms, 8 k-points, 7 steps) on 16 vCPUs (AMD EPYC), summing to 8.5 min.", "r²SCAN single point, 8 runs (cell with vacuum): from 18 s (48 atoms, 4 k-points) to 73 s (72 atoms, 12 k-points) on 16 vCPUs (AMD EPYC), summing to 5.9 min.", "r²SCAN single point, 5 runs: from 20 s (24 atoms, 9 k-points, cell with vacuum) to 41 s (32 atoms, 16 k-points, cell with vacuum) on 4 vCPUs (AMD EPYC), summing to 2.6 min.", "r²SCAN single point, 3 runs: from 6 s (8 atoms, 80 k-points) to 37 s (8 atoms, 216 k-points) on 4 vCPUs, summing to 66 s.", "r²SCAN single point (48 atoms, 6 k-points, cell with vacuum): 54 s on 16 vCPUs (Intel Xeon).", "r²SCAN single point with band energies, 4 runs (cell with vacuum): from 40 s (32 atoms, 16 k-points, bands at 28 k-points) to 3.4 min (80 atoms, 8 k-points, bands at 18 k-points) on 16 vCPUs (AMD EPYC), summing to 9.9 min.", "r²SCAN single point with band energies, 2 runs (8 atoms, bands at 1 k-point): 8 s (75 k-points) and 9 s (5×5×5 k-mesh) on 4 vCPUs (AMD EPYC).", "HSE06 single point with band energies (8 atoms, 5×5×5 k-mesh, bands at 5 k-points): 23 s on 16 vCPUs (AMD EPYC).", "HSE06 single point, 4 runs (cell with vacuum): from 33 s (24 atoms, 9 k-points) to 6.2 min (48 atoms, 8 k-points) on 16 vCPUs (AMD EPYC), summing to 9.6 min.", "r²SCAN relaxation in a fixed cell (48 atoms, 6 k-points, cell with vacuum, 5 steps): 52 s on 16 vCPUs (AMD EPYC).", "Together these used 11 vCPU-hours.", "These runs were for 4 cuts of its faces together."]}}